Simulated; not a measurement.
{"formula": "AuInO2", "space_group": "P6_3/mmc", "property": "electric field gradients and quadrupole couplings", "method": {"name": "r²SCAN", "program": "dft", "known_error": "These runs use's own PAW data, which differ from the ground state's."}, "notes": ["The gradients are for atoms at rest. Vzz is the tensor's principal value of largest size. A coupling is the size of eQVzz/h, for the isotope's tabulated quadrupole moment Q (Stone, IAEA, INDC(NDS)-0833, 2021).", "Spin–orbit coupling is left out, which can move the gradients at and beside Au and In. In our tests it moved some heavy elements' by next to nothing, and Bi's in Bi₂Se₃ by over half.", "The remaining notes are on the crystal's structure and ground state.", "The gap of an oxide of Zn, Cd, In or tetravalent Sn in r²SCAN is often half the real one."], "values": {"sites": {"Au": {"Vzz_1e21_V_per_m2": -28.4, "asymmetry": 0.0, "Vzz_axis": "along c (towards a neighbouring O)", "isotope": "197Au", "quadrupole_coupling_size_MHz": 376, "highest_NQR_line_MHz": 188}, "In": {"Vzz_1e21_V_per_m2": 9.42, "asymmetry": 0.0, "isotope": "115In", "quadrupole_coupling_size_MHz": 176, "highest_NQR_line_MHz": 29.3}, "O": {"Vzz_1e21_V_per_m2": 4.69, "asymmetry": 0.0, "isotope": "17O", "quadrupole_coupling_size_MHz": 2.9, "highest_NQR_line_MHz": 0.87}}}, "structure": {"cell": {"a": 3.319, "c": 12.365}, "sites": [["Au", "2c", "1/3", "2/3", 0.25], ["In", "2a", 0, 0, 0], ["O", "4f", "1/3", "2/3", 0.0842]], "relaxed_in": "r²SCAN", "starting_structure": "a calculated one from the Materials Project"}, "ground_state": {"method": "r²SCAN", "program": "dft", "energy_above_hull_meV_per_atom": 26, "magnetic_order": "none"}, "notes_on_the_results": {"notes": ["By Löwdin's projections in the DFT code, Au's d orbitals hold 9.58 electrons, and dxy + dx²−y² − (dxz + dyz)/2 − dz² is +0.36, with z along the axis of Vzz. These counts move charge from anions to cations, so they compare only between sites with like neighbours, and to about 0.03 electron. A positive imbalance makes Vzz more positive, but uneven p orbitals, which aren't counted, often outweigh it.", "The gradient at Au is less sure than the known error says. Those of linear gold(I) were 11 to 38% too small, and those of square-planar gold(III) up to 1.9 mm/s off, most of all where the measured one is near zero."]}, "run_times": {"this_property": ["r²SCAN single point with electric field gradients (8 atoms, 363 k-points): 8 s on 4 vCPUs (Intel Xeon).", "r²SCAN single point (8 atoms, 363 k-points): 6 s on 4 vCPUs (AMD EPYC).", "Together these used 56 vCPU-seconds."]}}